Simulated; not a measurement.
{"material": "amorphous Ga₀.₈Nb₀.₂O₁.₇ on 4H-SiC", "family": "amorphous insulators on GaN and silicon carbide", "design": {"channel": "4H-SiC", "host": "Ga", "guest": "Nb", "share": 0.2, "nitrogen": 0}, "what": "one periodic stack of amorphous Ga₀.₈Nb₀.₂O₁.₇ and 4H-SiC(0001), with two interfaces", "formula": "Ga32Nb8C120H24O80Si120", "method": "Quenched from the melt with the learned potential PET-MAD, and partly relaxed in r²SCAN with the channel's inner planes held. The barriers use this stack's line-up, HSE06 edges for the channel, and dielectric-dependent PBE0 edges for the vibrating glass. The channel is two mirrored halves, whose backs are capped with hydrogen and face each other across a gap.", "check_against_measurements": {"summary": "Barriers for holes were compared with 18 photoemission values from three groups, mostly of simple oxides on GaN. A change of insulator within one group's values was 0.63 eV off, against 1.03 eV for predicting no change, but among the metal oxides alone it was hardly better than predicting no change. Barriers for electrons failed the same check (1.6 eV off, no better than no change), and oxynitrides, the interface's own dipole and the other properties are unchecked.", "properties": {"barrier for holes": {"bar": "missed, with an error in a change of 0.63 eV, where 0.5 was allowed and predicting no change gives 1.03", "least_change_taken_as_resolved": "0.65 eV"}}, "failed": {"barrier for electrons": "an error in a change of 1.63 eV, against a bar of 0.50 and 1.60 for predicting no change"}}, "known_limit": "Against 12 measured cases on GaN and SiC, ten of this method's conduction edges were within about 0.8 eV, as often high as low. MgO's was about 3 eV too low, and that of an oxide of Al and Ti 1.5 eV too high. So a change in the barrier for electrons between insulators was no better than predicting none.", "caveats": ["By our own rule, a cell is partly crystallised if its cations' strongest Bragg peak is over half a perfect crystal's. Glassy ones have 0.15 to 0.4 of it, and some lie between.", "The hybrid's gaps of these glasses can miss those of real films by about 2 eV either way. Silica's is 9.9 eV against a measured 8.9 (Afanas'ev and Stesmans, 2000), and MgO's barriers on GaN are 2.3 eV for holes and 0.1 for electrons, against a measured 1.2 and 2.8 (Supardan and colleagues, 2019)."], "quench_ps": 13.8, "partly_crystallised": false, "strongest_bragg_peak_of_the_cations": 0.26, "barriers_ev": {"electrons": -0.799, "holes": 3.068}, "r2scan_gap_at_one_k_point_ev": 1.313, "largest_force_left_ev_angstrom": 0.078, "structure_from_learned_potential": {"lattice_angstrom": [[9.228, 5.328, 0.0], [-9.228, 5.328, 0.0], [0.0, 0.0, 45.367]], "sites_fractional": [["Si", 0.9992, 0.5027, 0.6037], ["Si", 0.1674, 0.8357, 0.6042], ["Si", 0.0023, 0.0061, 0.6047], ["Si", 0.1695, 0.3396, 0.605], ["Si", 0.3331, 0.6697, 0.6051], ["Si", 0.3392, 0.1722, 0.6035], ["Si", 0.5075, 0.5068, 0.605], ["Si", 0.6683, 0.8398, 0.6042], ["Si", 0.4986, 0.0005, 0.6033], ["Si", 0.67, 0.337, 0.6028], ["Si", 0.8343, 0.6719, 0.6038], ["Si", 0.8355, 0.1685, 0.6028], ["C", 0.1667, 0.6684, 0.5905], ["C", 0.3332, 0.0015, 0.5902], ["C", 0.1708, 0.1722, 0.5911], ["C", 0.3377, 0.5054, 0.5913], ["C", 0.4982, 0.8345, 0.5903], ["C", 0.5041, 0.3383, 0.5898], ["C", 0.6701, 0.6733, 0.5901], ["C", 0.8359, 0.0038, 0.5896], ["C", 0.6664, 0.1672, 0.5899], ["C", 0.835, 0.5043, 0.5899], ["C", 0.0024, 0.8375, 0.5907], ["C", 0.001, 0.3369, 0.5901], ["Si", 0.1666, 0.6667, 0.5487], ["Si", 0.333, 0.9999, 0.5485], ["Si", 0.1674, 0.1678, 0.5491], ["Si", 0.3342, 0.5011, 0.5493], ["Si", 0.4993, 0.833, 0.5487], ["Si", 0.5006, 0.3345, 0.5485], ["Si", 0.6671, 0.6679, 0.5488], ["Si", 0.8339, 0.0004, 0.5485], ["Si", 0.6663, 0.1663, 0.5483], ["Si", 0.8336, 0.5007, 0.5484], ["Si", 0.0003, 0.834, 0.5489], ["Si", 0.0002, 0.3339, 0.5486], ["C", 0.1667, 0.5, 0.5348], ["C", 0.3333, 0.8333, 0.5348], ["C", 0.1667, 1.0, 0.5348], ["C", 0.3333, 0.3333, 0.5348], ["C", 0.5, 0.6667, 0.5348], ["C", 0.5, 0.1667, 0.5348], ["C", 0.6667, 0.5, 0.5348], ["C", 0.8333, 0.8333, 0.5348], ["C", 0.6667, 1.0, 0.5348], ["C", 0.8333, 0.3333, 0.5348], ["C", 0.0, 0.6667, 0.5348], ["C", 0.0, 0.1667, 0.5348], ["Si", 0.1667, 0.5, 0.4931], ["Si", 0.3333, 0.8333, 0.4931], ["Si", 0.1667, 1.0, 0.4931], ["Si", 0.3333, 0.3333, 0.4931], ["Si", 0.5, 0.6667, 0.4931], ["Si", 0.5, 0.1667, 0.4931], ["Si", 0.6667, 0.5, 0.4931], ["Si", 0.8333, 0.8333, 0.4931], ["Si", 0.6667, 1.0, 0.4931], ["Si", 0.8333, 0.3333, 0.4931], ["Si", 0.0, 0.6667, 0.4931], ["Si", 0.0, 0.1667, 0.4931], ["C", 0.1667, 0.6667, 0.4792], ["C", 0.3333, 0.0, 0.4792], ["C", 0.1667, 0.1667, 0.4792], ["C", 0.3333, 0.5, 0.4792], ["C", 0.5, 0.8333, 0.4792], ["C", 0.5, 0.3333, 0.4792], ["C", 0.6667, 0.6667, 0.4792], ["C", 0.8333, 0.0, 0.4792], ["C", 0.6667, 0.1667, 0.4792], ["C", 0.8333, 0.5, 0.4792], ["C", 0.0, 0.8333, 0.4792], ["C", 0.0, 0.3333, 0.4792], ["Si", 0.1667, 0.6667, 0.4375], ["Si", 0.3333, 0.0, 0.4375], ["Si", 0.1667, 0.1667, 0.4375], ["Si", 0.3333, 0.5, 0.4375], ["Si", 0.5, 0.8333, 0.4375], ["Si", 0.5, 0.3333, 0.4375], ["Si", 0.6667, 0.6667, 0.4375], ["Si", 0.8333, 0.0, 0.4375], ["Si", 0.6667, 0.1667, 0.4375], ["Si", 0.8333, 0.5, 0.4375], ["Si", 0.0, 0.8333, 0.4375], ["Si", 0.0, 0.3333, 0.4375], ["C", 1.0, 0.5, 0.4238], ["C", 0.1667, 0.8333, 0.4238], ["C", 0.0, 0.0, 0.4238], ["C", 0.1667, 0.3333, 0.4238], ["C", 0.3333, 0.6667, 0.4238], ["C", 0.3333, 0.1667, 0.4238], ["C", 0.5, 0.5, 0.4238], ["C", 0.6667, 0.8333, 0.4238], ["C", 0.5, 1.0, 0.4238], ["C", 0.6667, 0.3333, 0.4238], ["C", 0.8333, 0.6667, 0.4238], ["C", 0.8333, 0.1667, 0.4238], ["Si", 1.0, 0.5, 0.3821], ["Si", 0.1667, 0.8333, 0.3821], ["Si", 0.0, 0.0, 0.3821], ["Si", 0.1667, 0.3333, 0.3821], ["Si", 0.3333, 0.6667, 0.3821], ["Si", 0.3333, 0.1667, 0.3821], ["Si", 0.5, 0.5, 0.3821], ["Si", 0.6667, 0.8333, 0.3821], ["Si", 0.5, 1.0, 0.3821], ["Si", 0.6667, 0.3333, 0.3821], ["Si", 0.8333, 0.6667, 0.3821], ["Si", 0.8333, 0.1667, 0.3821], ["C", 0.1667, 0.6667, 0.3682], ["C", 0.3333, 0.0, 0.3682], ["C", 0.1667, 0.1667, 0.3682], ["C", 0.3333, 0.5, 0.3682], ["C", 0.5, 0.8333, 0.3682], ["C", 0.5, 0.3333, 0.3682], ["C", 0.6667, 0.6667, 0.3682], ["C", 0.8333, 0.0, 0.3682], ["C", 0.6667, 0.1667, 0.3682], ["C", 0.8333, 0.5, 0.3682], ["C", 0.0, 0.8333, 0.3682], ["C", 0.0, 0.3333, 0.3682], ["H", 0.1667, 0.6667, 0.3446], ["H", 0.3333, 0.0, 0.3446], ["H", 0.1667, 0.1667, 0.3446], ["H", 0.3333, 0.5, 0.3446], ["H", 0.5, 0.8333, 0.3446], ["H", 0.5, 0.3333, 0.3446], ["H", 0.6667, 0.6667, 0.3446], ["H", 0.8333, 0.0, 0.3446], ["H", 0.6667, 0.1667, 0.3446], ["H", 0.8333, 0.5, 0.3446], ["H", 0.0, 0.8333, 0.3446], ["H", 0.0, 0.3333, 0.3446], ["Si", 0.0007, 0.5047, 0.9988], ["Si", 0.1682, 0.8334, 0.0001], ["Si", 0.9991, 0.0018, 0.0019], ["Si", 0.1716, 0.3345, 0.9993], ["Si", 0.3311, 0.6636, 0.9989], ["Si", 0.3297, 0.1641, 0.9993], ["Si", 0.4988, 0.5022, 0.9989], ["Si", 0.6678, 0.8348, 0.9988], ["Si", 0.5001, 0.0015, 0.0016], ["Si", 0.6669, 0.3354, 0.9992], ["Si", 0.8287, 0.6675, 0.9977], ["Si", 0.8322, 0.1674, 0.9984], ["C", 0.1673, 0.6673, 0.0139], ["C", 0.3326, 0.0007, 0.0142], ["C", 0.1676, 0.168, 0.0145], ["C", 0.3338, 0.5007, 0.014], ["C", 0.4984, 0.8323, 0.013], ["C", 0.4977, 0.3334, 0.0124], ["C", 0.6648, 0.6668, 0.0137], ["C", 0.8322, 0.0022, 0.0139], ["C", 0.6677, 0.1686, 0.0142], ["C", 0.8334, 0.5026, 0.0128], ["C", 0.9992, 0.8325, 0.013], ["C", 0.0017, 0.3353, 0.0117], ["Si", 0.1669, 0.6667, 0.0553], ["Si", 0.333, 0.0003, 0.0556], ["Si", 0.1673, 0.1673, 0.0556], ["Si", 0.3336, 0.5003, 0.0553], ["Si", 0.4996, 0.8326, 0.055], ["Si", 0.4995, 0.3335, 0.0547], ["Si", 0.6664, 0.6665, 0.055], ["Si", 0.8326, 0.0004, 0.0553], ["Si", 0.6673, 0.1672, 0.0554], ["Si", 0.8334, 0.5007, 0.0547], ["Si", 0.9994, 0.8325, 0.055], ["Si", 0.0002, 0.3337, 0.0545], ["C", 0.1667, 0.5, 0.0693], ["C", 0.3333, 0.8333, 0.0693], ["C", 0.1667, 1.0, 0.0693], ["C", 0.3333, 0.3333, 0.0693], ["C", 0.5, 0.6667, 0.0693], ["C", 0.5, 0.1667, 0.0693], ["C", 0.6667, 0.5, 0.0693], ["C", 0.8333, 0.8333, 0.0693], ["C", 0.6667, 1.0, 0.0693], ["C", 0.8333, 0.3333, 0.0693], ["C", 0.0, 0.6667, 0.0693], ["C", 0.0, 0.1667, 0.0693], ["Si", 0.1667, 0.5, 0.111], ["Si", 0.3333, 0.8333, 0.111], ["Si", 0.1667, 1.0, 0.111], ["Si", 0.3333, 0.3333, 0.111], ["Si", 0.5, 0.6667, 0.111], ["Si", 0.5, 0.1667, 0.111], ["Si", 0.6667, 0.5, 0.111], ["Si", 0.8333, 0.8333, 0.111], ["Si", 0.6667, 1.0, 0.111], ["Si", 0.8333, 0.3333, 0.111], ["Si", 0.0, 0.6667, 0.111], ["Si", 0.0, 0.1667, 0.111], ["C", 0.1667, 0.6667, 0.1249], ["C", 0.3333, 0.0, 0.1249], ["C", 0.1667, 0.1667, 0.1249], ["C", 0.3333, 0.5, 0.1249], ["C", 0.5, 0.8333, 0.1249], ["C", 0.5, 0.3333, 0.1249], ["C", 0.6667, 0.6667, 0.1249], ["C", 0.8333, 0.0, 0.1249], ["C", 0.6667, 0.1667, 0.1249], ["C", 0.8333, 0.5, 0.1249], ["C", 0.0, 0.8333, 0.1249], ["C", 0.0, 0.3333, 0.1249], ["Si", 0.1667, 0.6667, 0.1665], ["Si", 0.3333, 0.0, 0.1665], ["Si", 0.1667, 0.1667, 0.1665], ["Si", 0.3333, 0.5, 0.1665], ["Si", 0.5, 0.8333, 0.1665], ["Si", 0.5, 0.3333, 0.1665], ["Si", 0.6667, 0.6667, 0.1665], ["Si", 0.8333, 0.0, 0.1665], ["Si", 0.6667, 0.1667, 0.1665], ["Si", 0.8333, 0.5, 0.1665], ["Si", 0.0, 0.8333, 0.1665], ["Si", 0.0, 0.3333, 0.1665], ["C", 1.0, 0.5, 0.1803], ["C", 0.1667, 0.8333, 0.1803], ["C", 0.0, 0.0, 0.1803], ["C", 0.1667, 0.3333, 0.1803], ["C", 0.3333, 0.6667, 0.1803], ["C", 0.3333, 0.1667, 0.1803], ["C", 0.5, 0.5, 0.1803], ["C", 0.6667, 0.8333, 0.1803], ["C", 0.5, 1.0, 0.1803], ["C", 0.6667, 0.3333, 0.1803], ["C", 0.8333, 0.6667, 0.1803], ["C", 0.8333, 0.1667, 0.1803], ["Si", 1.0, 0.5, 0.222], ["Si", 0.1667, 0.8333, 0.222], ["Si", 0.0, 0.0, 0.222], ["Si", 0.1667, 0.3333, 0.222], ["Si", 0.3333, 0.6667, 0.222], ["Si", 0.3333, 0.1667, 0.222], ["Si", 0.5, 0.5, 0.222], ["Si", 0.6667, 0.8333, 0.222], ["Si", 0.5, 1.0, 0.222], ["Si", 0.6667, 0.3333, 0.222], ["Si", 0.8333, 0.6667, 0.222], ["Si", 0.8333, 0.1667, 0.222], ["C", 0.1667, 0.6667, 0.2359], ["C", 0.3333, 0.0, 0.2359], ["C", 0.1667, 0.1667, 0.2359], ["C", 0.3333, 0.5, 0.2359], ["C", 0.5, 0.8333, 0.2359], ["C", 0.5, 0.3333, 0.2359], ["C", 0.6667, 0.6667, 0.2359], ["C", 0.8333, 0.0, 0.2359], ["C", 0.6667, 0.1667, 0.2359], ["C", 0.8333, 0.5, 0.2359], ["C", 0.0, 0.8333, 0.2359], ["C", 0.0, 0.3333, 0.2359], ["H", 0.1667, 0.6667, 0.2595], ["H", 0.3333, 0.0, 0.2595], ["H", 0.1667, 0.1667, 0.2595], ["H", 0.3333, 0.5, 0.2595], ["H", 0.5, 0.8333, 0.2595], ["H", 0.5, 0.3333, 0.2595], ["H", 0.6667, 0.6667, 0.2595], ["H", 0.8333, 0.0, 0.2595], ["H", 0.6667, 0.1667, 0.2595], ["H", 0.8333, 0.5, 0.2595], ["H", 0.0, 0.8333, 0.2595], ["H", 0.0, 0.3333, 0.2595], ["O", 0.0092, 0.383, 0.6887], ["Ga", 0.6646, 0.5621, 0.6692], ["O", 0.9813, 0.3882, 0.8112], ["O", 0.2388, 0.0377, 0.9122], ["O", 0.5463, 0.9863, 0.8068], ["O", 0.3829, 0.53, 0.7985], ["O", 0.2039, 0.5423, 0.9136], ["O", 0.9936, 0.5024, 0.6411], ["O", 0.6794, 0.1796, 0.6815], ["O", 0.2908, 0.7115, 0.809], ["O", 0.0039, 0.8586, 0.6902], ["O", 0.6306, 0.2396, 0.8478], ["O", 0.1689, 0.7045, 0.6899], ["Ga", 0.1436, 0.0446, 0.8328], ["O", 0.3202, 0.8472, 0.9164], ["Ga", 0.5727, 0.5965, 0.8118], ["O", 0.8449, 0.4794, 0.7512], ["O", 0.4935, 0.9967, 0.6405], ["Ga", 0.6707, 0.0038, 0.6624], ["O", 0.3704, 0.028, 0.6905], ["O", 0.3131, 0.6411, 0.9628], ["Nb", 0.1243, 0.1066, 0.9335], ["O", 0.5052, 0.6604, 0.9186], ["O", 0.6824, 0.3354, 0.6392], ["Ga", 0.1819, 0.5015, 0.6638], ["Ga", 0.5052, 0.3098, 0.8362], ["Ga", 0.3726, 0.0478, 0.7312], ["O", 0.3276, 0.1976, 0.8519], ["O", 0.8377, 0.6712, 0.6401], ["O", 0.0493, 0.7023, 0.9056], ["O", 0.7872, 0.7983, 0.7393], ["Ga", 0.5381, 0.0781, 0.877], ["Ga", 0.97, 0.002, 0.6781], ["O", 0.8346, 0.5818, 0.6912], ["Ga", 0.3004, 0.2624, 0.7743], ["O", 0.556, 0.4482, 0.738], ["O", 0.2455, 0.978, 0.8062], ["Nb", 0.6919, 0.9225, 0.8362], ["O", 0.9804, 0.907, 0.7944], ["Ga", 0.4399, 0.5168, 0.7198], ["O", 0.3104, 0.1403, 0.9628], ["Ga", 0.6099, 0.0792, 0.7708], ["O", 0.8211, 0.1679, 0.9622], ["Ga", 0.2396, 0.2917, 0.8726], ["O", 0.6559, 0.7933, 0.7995], ["O", 0.6609, 0.9776, 0.7463], ["Nb", 0.151, 0.6667, 0.9343], ["Ga", 0.6689, 0.1767, 0.9468], ["O", 0.8352, 0.1151, 0.8218], ["Ga", 0.3572, 0.9052, 0.8198], ["O", 0.5486, 0.1822, 0.7465], ["Ga", 0.1733, 0.7166, 0.731], ["O", 0.1878, 0.8352, 0.9638], ["O", 0.0066, 0.0157, 0.9663], ["Ga", 0.324, 0.5913, 0.8343], ["O", 0.6665, 0.8572, 0.6392], ["O", 0.5384, 0.3621, 0.6858], ["O", 0.6477, 0.9963, 0.8685], ["O", 0.0398, 0.7665, 0.7459], ["Ga", 0.5622, 0.6101, 0.881], ["O", 0.0157, 0.5324, 0.9627], ["O", 0.4044, 0.4357, 0.8932], ["O", 0.83, 0.1682, 0.6393], ["Ga", 0.8499, 0.3272, 0.663], ["Ga", 0.8891, 0.727, 0.7196], ["O", 0.5079, 0.7029, 0.8502], ["Ga", 0.8059, 0.7894, 0.7796], ["O", 0.1971, 0.4185, 0.8493], ["O", 0.6739, 0.8367, 0.9635], ["O", 0.5991, 0.653, 0.6963], ["O", 0.5487, 0.1382, 0.9144], ["O", 0.3626, 0.9421, 0.8599], ["Ga", 0.1309, 0.9251, 0.7722], ["O", 0.4808, 0.3148, 0.7942], ["O", 0.2796, 0.372, 0.7446], ["Nb", 0.6524, 0.4004, 0.7639], ["O", 0.9729, 0.9886, 0.9097], ["Ga", 0.0552, 0.2611, 0.8246], ["O", 0.5274, 0.5142, 0.6401], ["O", 0.7125, 0.5838, 0.7877], ["O", 0.1747, 0.2791, 0.9121], ["O", 0.4651, 0.6828, 0.7422], ["Nb", 0.6307, 0.8418, 0.7178], ["Ga", 0.3579, 0.0082, 0.9406], ["Nb", 0.3303, 0.489, 0.9317], ["O", 0.0716, 0.8818, 0.8603], ["O", 0.1658, 0.3541, 0.6402], ["Ga", 0.2034, 0.8773, 0.8872], ["O", 0.6662, 0.3298, 0.9635], ["Ga", 0.0026, 0.7108, 0.6657], ["O", 0.006, 0.0148, 0.6397], ["Nb", 0.5098, 0.2007, 0.6683], ["O", 0.0637, 0.1419, 0.8544], ["O", 0.1961, 0.3329, 0.9634], ["Nb", 0.1037, 0.321, 0.7193], ["Ga", 0.9573, 0.4133, 0.7705], ["O", 0.7427, 0.6927, 0.9001], ["O", 0.7288, 0.2687, 0.7862], ["O", 0.081, 0.1601, 0.7016], ["Ga", 0.9075, 0.8411, 0.8829], ["O", 0.2453, 0.0935, 0.7502], ["O", 0.8145, 0.6695, 0.9622], ["Ga", 0.6757, 0.6925, 0.9418], ["O", 0.5842, 0.5044, 0.845], ["O", 0.1568, 0.1968, 0.8012], ["Ga", 0.3373, 0.8429, 0.6675], ["O", 0.789, 0.9697, 0.6908], ["O", 0.8083, 0.8617, 0.8507], ["Ga", 0.3363, 0.6414, 0.7731], ["O", 0.3164, 0.6742, 0.6422], ["O", 0.9648, 0.2714, 0.7485], ["O", 0.153, 0.5604, 0.7539], ["O", 0.494, 0.513, 0.9624], ["O", 0.277, 0.4857, 0.6973], ["O", 0.329, 0.8738, 0.7486], ["O", 0.3701, 0.1775, 0.6391], ["Ga", 0.7813, 0.2563, 0.8239], ["O", 0.5077, 0.8672, 0.69], ["O", 0.1697, 0.8289, 0.641], ["O", 0.5031, 0.015, 0.9652]]}, "structure_after_r2scan": {"lattice_angstrom": [[9.228, 5.328, 0.0], [-9.228, 5.328, 0.0], [0.0, 0.0, 45.367]], "sites_fractional": [["Si", 0.9978, 0.4999, 0.604], ["Si", 0.1664, 0.8324, 0.6044], ["Si", 0.0014, 0.0025, 0.6048], ["Si", 0.1686, 0.3371, 0.6054], ["Si", 0.3324, 0.6663, 0.6051], ["Si", 0.3377, 0.1687, 0.6036], ["Si", 0.5055, 0.5028, 0.6051], ["Si", 0.6673, 0.8366, 0.6043], ["Si", 0.4978, 0.9974, 0.6033], ["Si", 0.6684, 0.3333, 0.603], ["Si", 0.8324, 0.6684, 0.6038], ["Si", 0.8347, 0.1654, 0.6031], ["C", 0.1657, 0.6655, 0.5908], ["C", 0.3321, 0.9985, 0.5904], ["C", 0.1696, 0.1696, 0.5914], ["C", 0.3365, 0.5022, 0.5914], ["C", 0.4976, 0.8319, 0.5904], ["C", 0.5028, 0.3351, 0.59], ["C", 0.6683, 0.6701, 0.5904], ["C", 0.8352, 0.0009, 0.5898], ["C", 0.6659, 0.1646, 0.5902], ["C", 0.8334, 0.5012, 0.5902], ["C", 0.0012, 0.8343, 0.591], ["C", 1.0, 0.3345, 0.5906], ["Si", 0.1663, 0.6661, 0.5488], ["Si", 0.3327, 0.9993, 0.5486], ["Si", 0.1673, 0.1675, 0.5492], ["Si", 0.3342, 0.5006, 0.5492], ["Si", 0.4991, 0.8325, 0.5487], ["Si", 0.5005, 0.3339, 0.5485], ["Si", 0.6669, 0.6674, 0.5488], ["Si", 0.8338, 1.0, 0.5485], ["Si", 0.6662, 0.1659, 0.5484], ["Si", 0.8333, 0.5001, 0.5485], ["Si", 0.0002, 0.8335, 0.5489], ["Si", 0.0, 0.3336, 0.5487], ["C", 0.1667, 0.5, 0.5348], ["C", 0.3333, 0.8333, 0.5348], ["C", 0.1667, 1.0, 0.5348], ["C", 0.3333, 0.3333, 0.5348], ["C", 0.5, 0.6667, 0.5348], ["C", 0.5, 0.1667, 0.5348], ["C", 0.6667, 0.5, 0.5348], ["C", 0.8333, 0.8333, 0.5348], ["C", 0.6667, 1.0, 0.5348], ["C", 0.8333, 0.3333, 0.5348], ["C", 0.0, 0.6667, 0.5348], ["C", 0.0, 0.1667, 0.5348], ["Si", 0.1667, 0.5, 0.4931], ["Si", 0.3333, 0.8333, 0.4931], ["Si", 0.1667, 1.0, 0.4931], ["Si", 0.3333, 0.3333, 0.4931], ["Si", 0.5, 0.6667, 0.4931], ["Si", 0.5, 0.1667, 0.4931], ["Si", 0.6667, 0.5, 0.4931], ["Si", 0.8333, 0.8333, 0.4931], ["Si", 0.6667, 1.0, 0.4931], ["Si", 0.8333, 0.3333, 0.4931], ["Si", 0.0, 0.6667, 0.4931], ["Si", 0.0, 0.1667, 0.4931], ["C", 0.1667, 0.6667, 0.4792], ["C", 0.3333, 0.0, 0.4792], ["C", 0.1667, 0.1667, 0.4792], ["C", 0.3333, 0.5, 0.4792], ["C", 0.5, 0.8333, 0.4792], ["C", 0.5, 0.3333, 0.4792], ["C", 0.6667, 0.6667, 0.4792], ["C", 0.8333, 0.0, 0.4792], ["C", 0.6667, 0.1667, 0.4792], ["C", 0.8333, 0.5, 0.4792], ["C", 0.0, 0.8333, 0.4792], ["C", 0.0, 0.3333, 0.4792], ["Si", 0.1667, 0.6667, 0.4375], ["Si", 0.3333, 0.0, 0.4375], ["Si", 0.1667, 0.1667, 0.4375], ["Si", 0.3333, 0.5, 0.4375], ["Si", 0.5, 0.8333, 0.4375], ["Si", 0.5, 0.3333, 0.4375], ["Si", 0.6667, 0.6667, 0.4375], ["Si", 0.8333, 0.0, 0.4375], ["Si", 0.6667, 0.1667, 0.4375], ["Si", 0.8333, 0.5, 0.4375], ["Si", 0.0, 0.8333, 0.4375], ["Si", 0.0, 0.3333, 0.4375], ["C", 1.0, 0.5, 0.4238], ["C", 0.1667, 0.8333, 0.4238], ["C", 0.0, 0.0, 0.4238], ["C", 0.1667, 0.3333, 0.4238], ["C", 0.3333, 0.6667, 0.4238], ["C", 0.3333, 0.1667, 0.4238], ["C", 0.5, 0.5, 0.4238], ["C", 0.6667, 0.8333, 0.4238], ["C", 0.5, 1.0, 0.4238], ["C", 0.6667, 0.3333, 0.4238], ["C", 0.8333, 0.6667, 0.4238], ["C", 0.8333, 0.1667, 0.4238], ["Si", 1.0, 0.5, 0.3821], ["Si", 0.1667, 0.8333, 0.3821], ["Si", 0.0, 0.0, 0.3821], ["Si", 0.1667, 0.3333, 0.3821], ["Si", 0.3333, 0.6667, 0.3821], ["Si", 0.3333, 0.1667, 0.3821], ["Si", 0.5, 0.5, 0.3821], ["Si", 0.6667, 0.8333, 0.3821], ["Si", 0.5, 1.0, 0.3821], ["Si", 0.6667, 0.3333, 0.3821], ["Si", 0.8333, 0.6667, 0.3821], ["Si", 0.8333, 0.1667, 0.3821], ["C", 0.1667, 0.6667, 0.3682], ["C", 0.3333, 0.0, 0.3682], ["C", 0.1667, 0.1667, 0.3682], ["C", 0.3333, 0.5, 0.3682], ["C", 0.5, 0.8333, 0.3682], ["C", 0.5, 0.3333, 0.3682], ["C", 0.6667, 0.6667, 0.3682], ["C", 0.8333, 0.0, 0.3682], ["C", 0.6667, 0.1667, 0.3682], ["C", 0.8333, 0.5, 0.3682], ["C", 0.0, 0.8333, 0.3682], ["C", 0.0, 0.3333, 0.3682], ["H", 0.1667, 0.6667, 0.3446], ["H", 0.3333, 0.0, 0.3446], ["H", 0.1667, 0.1667, 0.3446], ["H", 0.3333, 0.5, 0.3446], ["H", 0.5, 0.8333, 0.3446], ["H", 0.5, 0.3333, 0.3446], ["H", 0.6667, 0.6667, 0.3446], ["H", 0.8333, 0.0, 0.3446], ["H", 0.6667, 0.1667, 0.3446], ["H", 0.8333, 0.5, 0.3446], ["H", 0.0, 0.8333, 0.3446], ["H", 0.0, 0.3333, 0.3446], ["Si", 0.9989, 0.502, 0.9999], ["Si", 0.1672, 0.8309, 0.0004], ["Si", 0.998, 0.0009, 0.0021], ["Si", 0.1713, 0.3345, 0.0001], ["Si", 0.3298, 0.662, 0.9992], ["Si", 0.3276, 0.1604, 0.9993], ["Si", 0.4974, 0.4994, 0.9997], ["Si", 0.6666, 0.8318, 0.9989], ["Si", 0.4998, 0.9996, 0.002], ["Si", 0.6657, 0.3328, 0.9992], ["Si", 0.8281, 0.6653, 0.9984], ["Si", 0.8315, 0.1655, 0.9988], ["C", 0.1661, 0.6653, 0.0141], ["C", 0.3318, 0.9983, 0.0143], ["C", 0.1669, 0.1668, 0.0144], ["C", 0.3336, 0.5003, 0.0143], ["C", 0.4979, 0.8306, 0.0128], ["C", 0.4964, 0.3305, 0.0122], ["C", 0.664, 0.6647, 0.0139], ["C", 0.8308, 0.9998, 0.0139], ["C", 0.667, 0.1669, 0.0143], ["C", 0.8318, 0.5001, 0.0131], ["C", 0.999, 0.8317, 0.0128], ["C", 0.0008, 0.3336, 0.012], ["Si", 0.1667, 0.6664, 0.0555], ["Si", 0.3329, 0.9998, 0.0557], ["Si", 0.1673, 0.1672, 0.0557], ["Si", 0.3337, 0.5005, 0.0555], ["Si", 0.4995, 0.8321, 0.055], ["Si", 0.4991, 0.3327, 0.0548], ["Si", 0.6661, 0.6661, 0.0551], ["Si", 0.8322, 0.9999, 0.0553], ["Si", 0.6672, 0.1669, 0.0555], ["Si", 0.8329, 0.5001, 0.0549], ["Si", 0.9995, 0.8323, 0.0551], ["Si", 0.0, 0.3332, 0.0548], ["C", 0.1667, 0.5, 0.0693], ["C", 0.3333, 0.8333, 0.0693], ["C", 0.1667, 1.0, 0.0693], ["C", 0.3333, 0.3333, 0.0693], ["C", 0.5, 0.6667, 0.0693], ["C", 0.5, 0.1667, 0.0693], ["C", 0.6667, 0.5, 0.0693], ["C", 0.8333, 0.8333, 0.0693], ["C", 0.6667, 1.0, 0.0693], ["C", 0.8333, 0.3333, 0.0693], ["C", 0.0, 0.6667, 0.0693], ["C", 0.0, 0.1667, 0.0693], ["Si", 0.1667, 0.5, 0.111], ["Si", 0.3333, 0.8333, 0.111], ["Si", 0.1667, 1.0, 0.111], ["Si", 0.3333, 0.3333, 0.111], ["Si", 0.5, 0.6667, 0.111], ["Si", 0.5, 0.1667, 0.111], ["Si", 0.6667, 0.5, 0.111], ["Si", 0.8333, 0.8333, 0.111], ["Si", 0.6667, 1.0, 0.111], ["Si", 0.8333, 0.3333, 0.111], ["Si", 0.0, 0.6667, 0.111], ["Si", 0.0, 0.1667, 0.111], ["C", 0.1667, 0.6667, 0.1249], ["C", 0.3333, 0.0, 0.1249], ["C", 0.1667, 0.1667, 0.1249], ["C", 0.3333, 0.5, 0.1249], ["C", 0.5, 0.8333, 0.1249], ["C", 0.5, 0.3333, 0.1249], ["C", 0.6667, 0.6667, 0.1249], ["C", 0.8333, 0.0, 0.1249], ["C", 0.6667, 0.1667, 0.1249], ["C", 0.8333, 0.5, 0.1249], ["C", 0.0, 0.8333, 0.1249], ["C", 0.0, 0.3333, 0.1249], ["Si", 0.1667, 0.6667, 0.1665], ["Si", 0.3333, 0.0, 0.1665], ["Si", 0.1667, 0.1667, 0.1665], ["Si", 0.3333, 0.5, 0.1665], ["Si", 0.5, 0.8333, 0.1665], ["Si", 0.5, 0.3333, 0.1665], ["Si", 0.6667, 0.6667, 0.1665], ["Si", 0.8333, 0.0, 0.1665], ["Si", 0.6667, 0.1667, 0.1665], ["Si", 0.8333, 0.5, 0.1665], ["Si", 0.0, 0.8333, 0.1665], ["Si", 0.0, 0.3333, 0.1665], ["C", 1.0, 0.5, 0.1803], ["C", 0.1667, 0.8333, 0.1803], ["C", 0.0, 0.0, 0.1803], ["C", 0.1667, 0.3333, 0.1803], ["C", 0.3333, 0.6667, 0.1803], ["C", 0.3333, 0.1667, 0.1803], ["C", 0.5, 0.5, 0.1803], ["C", 0.6667, 0.8333, 0.1803], ["C", 0.5, 1.0, 0.1803], ["C", 0.6667, 0.3333, 0.1803], ["C", 0.8333, 0.6667, 0.1803], ["C", 0.8333, 0.1667, 0.1803], ["Si", 1.0, 0.5, 0.222], ["Si", 0.1667, 0.8333, 0.222], ["Si", 0.0, 0.0, 0.222], ["Si", 0.1667, 0.3333, 0.222], ["Si", 0.3333, 0.6667, 0.222], ["Si", 0.3333, 0.1667, 0.222], ["Si", 0.5, 0.5, 0.222], ["Si", 0.6667, 0.8333, 0.222], ["Si", 0.5, 1.0, 0.222], ["Si", 0.6667, 0.3333, 0.222], ["Si", 0.8333, 0.6667, 0.222], ["Si", 0.8333, 0.1667, 0.222], ["C", 0.1667, 0.6667, 0.2359], ["C", 0.3333, 0.0, 0.2359], ["C", 0.1667, 0.1667, 0.2359], ["C", 0.3333, 0.5, 0.2359], ["C", 0.5, 0.8333, 0.2359], ["C", 0.5, 0.3333, 0.2359], ["C", 0.6667, 0.6667, 0.2359], ["C", 0.8333, 0.0, 0.2359], ["C", 0.6667, 0.1667, 0.2359], ["C", 0.8333, 0.5, 0.2359], ["C", 0.0, 0.8333, 0.2359], ["C", 0.0, 0.3333, 0.2359], ["H", 0.1667, 0.6667, 0.2595], ["H", 0.3333, 0.0, 0.2595], ["H", 0.1667, 0.1667, 0.2595], ["H", 0.3333, 0.5, 0.2595], ["H", 0.5, 0.8333, 0.2595], ["H", 0.5, 0.3333, 0.2595], ["H", 0.6667, 0.6667, 0.2595], ["H", 0.8333, 0.0, 0.2595], ["H", 0.6667, 0.1667, 0.2595], ["H", 0.8333, 0.5, 0.2595], ["H", 0.0, 0.8333, 0.2595], ["H", 0.0, 0.3333, 0.2595], ["O", 0.0089, 0.3705, 0.6891], ["Ga", 0.6619, 0.5491, 0.6683], ["O", 0.9757, 0.3559, 0.8114], ["O", 0.2485, 0.0283, 0.9113], ["O", 0.5455, 0.9661, 0.807], ["O", 0.3832, 0.5064, 0.7989], ["O", 0.1914, 0.5257, 0.9143], ["O", 0.9898, 0.5, 0.6419], ["O", 0.6775, 0.1706, 0.6818], ["O", 0.2931, 0.6877, 0.8098], ["O", 0.9994, 0.8392, 0.6899], ["O", 0.6332, 0.2157, 0.8482], ["O", 0.1691, 0.6864, 0.6896], ["Ga", 0.14, 0.0161, 0.8335], ["O", 0.317, 0.8299, 0.917], ["Ga", 0.5719, 0.5664, 0.8122], ["O", 0.8431, 0.4536, 0.7519], ["O", 0.493, 0.9915, 0.6407], ["Ga", 0.6708, 0.9967, 0.6626], ["O", 0.3678, 0.0153, 0.6903], ["O", 0.308, 0.6384, 0.9627], ["Nb", 0.1178, 0.0796, 0.9328], ["O", 0.4991, 0.644, 0.9185], ["O", 0.6785, 0.3284, 0.6398], ["Ga", 0.185, 0.4977, 0.6648], ["Ga", 0.5029, 0.2811, 0.8367], ["Ga", 0.3666, 0.0268, 0.7309], ["O", 0.3253, 0.1719, 0.8526], ["O", 0.8338, 0.6642, 0.6404], ["O", 0.0389, 0.6994, 0.9066], ["O", 0.7837, 0.7774, 0.7397], ["Ga", 0.546, 0.0569, 0.8776], ["Ga", 0.9664, 0.9837, 0.6779], ["O", 0.8302, 0.5628, 0.6907], ["Ga", 0.2971, 0.2397, 0.7745], ["O", 0.556, 0.4298, 0.7387], ["O", 0.2427, 0.9499, 0.8067], ["Nb", 0.7, 0.8894, 0.8401], ["O", 0.9777, 0.8788, 0.7952], ["Ga", 0.4392, 0.4965, 0.7199], ["O", 0.3029, 0.1287, 0.9626], ["Ga", 0.6025, 0.0539, 0.7708], ["O", 0.8216, 0.1664, 0.9627], ["Ga", 0.235, 0.2648, 0.8738], ["O", 0.6594, 0.766, 0.8023], ["O", 0.6564, 0.9548, 0.7466], ["Nb", 0.1458, 0.6555, 0.9352], ["Ga", 0.6697, 0.173, 0.9469], ["O", 0.8346, 0.0837, 0.8236], ["Ga", 0.3586, 0.882, 0.8202], ["O", 0.5418, 0.1591, 0.7469], ["Ga", 0.1694, 0.6933, 0.7308], ["O", 0.1866, 0.8292, 0.9638], ["O", 0.0043, 0.0208, 0.9664], ["Ga", 0.3252, 0.566, 0.8348], ["O", 0.6653, 0.8508, 0.6396], ["O", 0.5314, 0.3492, 0.6863], ["O", 0.6523, 0.9703, 0.8707], ["O", 0.0354, 0.7429, 0.7456], ["Ga", 0.5559, 0.5807, 0.8826], ["O", 0.0128, 0.5279, 0.9634], ["O", 0.3934, 0.4104, 0.8952], ["O", 0.8301, 0.1633, 0.6398], ["Ga", 0.8493, 0.3198, 0.6635], ["Ga", 0.8858, 0.7086, 0.7192], ["O", 0.5066, 0.6775, 0.8518], ["Ga", 0.8032, 0.7638, 0.7798], ["O", 0.197, 0.3927, 0.8494], ["O", 0.6709, 0.8279, 0.9634], ["O", 0.5974, 0.6365, 0.6967], ["O", 0.5532, 0.1252, 0.9139], ["O", 0.3701, 0.9224, 0.8602], ["Ga", 0.1285, 0.8989, 0.7728], ["O", 0.4792, 0.2919, 0.7945], ["O", 0.2784, 0.3501, 0.7445], ["Nb", 0.6497, 0.3752, 0.7638], ["O", 0.9722, 0.9423, 0.9108], ["Ga", 0.0527, 0.2332, 0.8251], ["O", 0.5224, 0.5058, 0.6403], ["O", 0.7127, 0.5575, 0.7882], ["O", 0.157, 0.2497, 0.9126], ["O", 0.4646, 0.6626, 0.7427], ["Nb", 0.6265, 0.8236, 0.7172], ["Ga", 0.3577, 0.9967, 0.9409], ["Nb", 0.3215, 0.475, 0.9324], ["O", 0.0741, 0.854, 0.86], ["O", 0.1655, 0.3517, 0.6406], ["Ga", 0.2126, 0.8679, 0.8869], ["O", 0.6645, 0.3249, 0.9635], ["Ga", 0.9978, 0.6918, 0.6645], ["O", 0.0066, 0.0089, 0.64], ["Nb", 0.5057, 0.1903, 0.668], ["O", 0.0626, 0.1159, 0.855], ["O", 0.2002, 0.3411, 0.9642], ["Nb", 0.1026, 0.3027, 0.7187], ["Ga", 0.9558, 0.3888, 0.7711], ["O", 0.7313, 0.6494, 0.9024], ["O", 0.7258, 0.2421, 0.7861], ["O", 0.0795, 0.1408, 0.7016], ["Ga", 0.9135, 0.7808, 0.8875], ["O", 0.2411, 0.0695, 0.7512], ["O", 0.8137, 0.6643, 0.9628], ["Ga", 0.6672, 0.6767, 0.9431], ["O", 0.577, 0.4747, 0.846], ["O", 0.155, 0.1715, 0.8016], ["Ga", 0.3351, 0.8337, 0.6668], ["O", 0.787, 0.9545, 0.6911], ["O", 0.8097, 0.8268, 0.8559], ["Ga", 0.3355, 0.6177, 0.7736], ["O", 0.3177, 0.6689, 0.6424], ["O", 0.9674, 0.2512, 0.7486], ["O", 0.1518, 0.5409, 0.7549], ["O", 0.4911, 0.5073, 0.9629], ["O", 0.2765, 0.4718, 0.6981], ["O", 0.3227, 0.853, 0.7484], ["O", 0.3679, 0.1711, 0.6393], ["Ga", 0.7743, 0.2192, 0.8233], ["O", 0.5054, 0.8546, 0.6901], ["O", 0.1681, 0.8219, 0.6415], ["O", 0.5037, 0.0127, 0.9655]]}, "definitions": "The barrier for holes is the channel's valence edge less the insulator's, and that for electrons is the insulator's conduction edge less the channel's. By our own rule, the glass's valence edge passes over one filled level for every 20 anions, which in oxides usually puts it 0.2 to 0.7 eV under the highest, and with nitrogen can put it further. Its conduction edge passes over up to as many empty levels that are spread over fewer than ten atoms.", "run_times": ["r²SCAN and HSE06 on the channel's crystal (8 atoms): 8 s on 16 vCPUs (Intel Xeon).", "melt, quench and vibrations of the glass with PET-MAD, 6 runs (119 atoms): 2,538 to 2,994 s each on 4 vCPUs (AMD EPYC).", "r²SCAN relaxation of the glass in the DFT code, 6 runs (119 atoms): 226 to 784 s each on 16 vCPUs (AMD EPYC).", "levels of the glass in the DFT code, once with HSE06 and twice with dielectric-dependent PBE0, 6 runs (119 atoms): 378 to 863 s each on 16 vCPUs (AMD EPYC, Intel Xeon).", "melt and quench of the insulator on the channel with PET-MAD, 10 runs (288 atoms): 868 to 2,903 s each on 16 vCPUs (AMD EPYC, Intel Xeon).", "r²SCAN relaxation of the stack in the DFT code, 10 runs (384 atoms): 240 to 805 s each on 16 vCPUs (AMD EPYC, Intel Xeon)."]}